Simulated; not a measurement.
{"formula": "Rb2Mn2InCl7", "space_group": "I4/mmm", "property": "magnetic ground state among collinear orders", "method": {"name": "r²SCAN+U+rVV10 (U = 1.7 eV on Mn)", "program": "dft", "known_error": "On oxides and halides with a U in our tests, it told rightly whether a magnet has a net moment or is an antiferromagnet in 158 of 184, missed measured ordered moments by 0.3 μB on average, and gave an order to 10 of 11 that really have none. Its competing phases and elements may have used any of our builds. Put on one zero, their energies agreed within 0.13 meV per atom in nine of ten, but about one magnetic run in fifty ended in another state."}, "notes": ["The moments are spins alone, and a site's is that within a sphere whose radius is about 0.4 of its atom's shortest bond.", "In our tests on five chlorides and bromides, the gap in r²SCAN with a U was up to 1.5 eV too narrow."], "caution": "Some of these results are doubtful; see the notes after them.", "structure": {"cell": {"a": 5.003, "c": 25.946}, "sites": [["Rb", "4e", 0, 0, 0.1812], ["Mn", "4e", 0, 0, 0.4022], ["In", "2a", 0, 0, 0], ["Cl", "2b", 0, 0, 0.5], ["Cl", "4e", 0, 0, 0.306], ["Cl", "8g", 0, 0.5, 0.0938]], "relaxed_in": "r²SCAN+U+rVV10 (U = 1.7 eV on Mn)", "starting_structure": "a calculated one from the Alexandria database"}, "values": {"magnetic_order": "antiferromagnetic", "kind_of_order_is_decided_in_this_method": true, "net_moment_μB_per_formula_unit": 0.0, "site_moments_μB": {"Mn": [4.43, -4.43]}, "list_of_orders": [{"order": "the ground state's order (spins opposed in all of the Mn–Mn pairs at 5.02 Å, all at 5.10 Å and half at 8.65 Å)", "energy_meV_per_magnetic_atom": -38}, {"order": "spins opposed in all of the Mn–Mn pairs at 5.02 Å, none at 5.10 Å and half at 8.65 Å", "energy_meV_per_magnetic_atom": -34}, {"order": "spins opposed in half of the Mn–Mn pairs at 5.02 Å, all at 5.10 Å and half at 8.65 Å", "energy_meV_per_magnetic_atom": -25}, {"order": "spins opposed in half of the Mn–Mn pairs at 5.02 Å, none at 5.10 Å and half at 8.65 Å", "energy_meV_per_magnetic_atom": -18.3}, {"order": "parallel spins", "energy_meV_per_magnetic_atom": 0}]}, "ground_state": {"method": "r²SCAN+U+rVV10", "program": "dft", "energy_above_hull_meV_per_atom": 23}, "notes_on_the_results": {"notes": ["By their coarse meshes of k-points, the list's energies can be several meV off.", "Spins are opposed in all of the Mn–Mn pairs at 5.00 Å and in all at 5.08 Å. The pairs that Cl bridges at over 140° are Mn–Cl–Mn at 5.00 Å (175°) and 5.08 Å (180°), all opposed.", "This is the lowest state found from eight collinear starts. The list's distances and energies, per Mn, are from rougher runs with fewer k-points, on the structure relaxed from parallel spins. With the two compared states relaxed and with the full k-points, this state lies 39 meV per Mn below parallel spins. The list leaves out further states, from −8.4 up."]}}